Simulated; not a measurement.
{"formula": "Sc2Se3", "space_group": "P2_1/m", "property": "band gap", "method": {"name": "HSE06, without phonons or spin–orbit coupling, but for the values that name the coupling", "program": "dft", "known_error": "In our tests on 150 semiconductors to which it gave 1 to 4 eV, HSE06 missed the measured gap by 0.3 eV on average, and was up to about 1 eV too narrow in ionic ones."}, "notes": ["The change that spin–orbit coupling makes to the gap is from HSE06 made self-consistent with it.", "In our tests on 16 gaps under 4 eV, HSE06 with the coupling was 0.2 eV narrower than measured on average, and it can be 1 eV narrower in an ionic crystal.", "Coordinates of k are in the reciprocal axes of the conventional cell."], "caution": "The crystal's structure or ground state is in some doubt; see the notes after the results.", "structure": {"cell": {"a": 6.682, "b": 3.848, "c": 9.649, "beta": 101.9}, "sites": [["Sc", "2e", 0.1386, 0.25, 0.1449], ["Sc", "2e", 0.2685, 0.25, 0.519], ["Se", "2e", 0.5189, 0.25, 0.3305], ["Se", "2e", 0.7583, 0.25, 0.0065], ["Se", "2e", 0.9535, 0.25, 0.6562]], "relaxed_in": "r²SCAN+rVV10", "starting_structure": "a calculated one from the Alexandria database"}, "values": {"band_gap_eV": 1.76, "gap_type": "indirect, but nearly direct", "valence_top_at": "Γ", "conduction_bottom_at": "zone-boundary point k = (0.5, 0.5, −0.5)", "least_direct_gap_eV": 1.78, "least_direct_gap_at": "Γ", "band_gap_with_spin_orbit_eV": 1.64, "least_direct_gap_with_spin_orbit_eV": 1.65}, "measured": ["Measured on Sc2Se3 (Fddd): band gap 2.13 eV."], "ground_state": {"method": "r²SCAN+rVV10", "program": "dft", "energy_above_hull_meV_per_atom": 40, "band_gap_eV": 1.23, "magnetic_order": "none"}, "notes_on_the_results": {"notes": ["The remaining notes are on the crystal's structure and ground state.", "The crystal lies 40 meV per atom above another structure of this formula, one from the Materials Project in space group Fddd."]}, "run_times": {"this_property": ["HSE06 single point with band energies, 2 runs (10 atoms): 19 s (30 k-points, bands at 6 k-points) and 29 s (72 k-points, bands at 4 k-points) on 16 vCPUs (AMD EPYC).", "r²SCAN+SOC single point with band energies (10 atoms, 24 k-points, with a search for the band edges over many further k-points): 10 s on 16 vCPUs (AMD EPYC).", "HSE06+SOC single point with band energies (10 atoms, 30 k-points, bands at 1 k-point): 54 s on 32 vCPUs (AMD EPYC).", "r²SCAN single point, 2 runs (10 atoms): 7 s (36 k-points) and 16 s (150 k-points) on 4 vCPUs (AMD EPYC).", "r²SCAN single point with band energies (10 atoms, 36 k-points, bands at 93 k-points): 8 s on 16 vCPUs (AMD EPYC).", "r²SCAN single point with band energies (10 atoms, 36 k-points, bands at 27 k-points): 12 s on 4 vCPUs (AMD EPYC).", "Together these used 49 vCPU-minutes."]}}